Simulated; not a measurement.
{"formula": "Mg14NiSn", "space_group": "Amm2", "property": "orbital make-up of the electronic states", "method": {"name": "r²SCAN, with Löwdin's projections of the states", "program": "our DFT code", "known_error": "In our tests on 61 crystals, our DFT code and VASP agreed within 0.05 eV on a centre and 1 point on a share nine times in ten, but another choice of orbitals often changes a share by 10 to 60% of itself, and typically moves a centre by 0.1 eV, or by 0.3 for an early metal's d and 0.7 for a metal's p."}, "notes": ["Our DFT code projects the states on free atoms' orbitals, made orthogonal by Löwdin's method, and our own script averages over energy, so counts and shares are approximate.", "A shell's centre is the mean energy of the middle 80% of its filled states, over all its element's atoms, and its marks are the means around their 10% and 90% points. Its count includes its share of the bonds, so a formally empty shell has one too.", "Energies are from the Fermi level, and states are counted down to −12 eV, or −17 for Sn 5s and Sn 5p. A shell may have gaps between its marks, so its centre is a mean and needn't be a level. Weight in a distant band can pull a mark far out, and the centre too.", "Densities of states are of both spins, and are converged to about 5%, except beside narrow peaks and in dips. Those at the Fermi level are averaged over about 0.1 eV, so beside a steep edge they take in its tail.", "These states are calculated without spin–orbit coupling, which would split Sn 5p."], "caution": "Some of these results are doubtful; see the notes after them.", "values": {"filled_shells": {"Ni 3d": {"electrons_per_atom": 9.1, "centre_eV": -1.29, "lower_mark_eV": -2.0, "upper_mark_eV": -0.7}, "Sn 5s": {"electrons_per_atom": 1.8, "centre_eV": -7.66, "lower_mark_eV": -8.9, "upper_mark_eV": -2.8}, "Sn 5p": {"electrons_per_atom": 4.1, "centre_eV": -3.13, "lower_mark_eV": -5.5, "upper_mark_eV": -0.9}}, "states_at_the_fermi_level_per_eV_per_atom": 0.35, "mean_states_per_eV_per_atom_in_ranges_from_the_fermi_level": {"−1.5 to 0 eV": 0.59, "−0.3 to 0 eV": 0.37, "0 to 0.3 eV": 0.38, "0 to 1.5 eV": 0.42}, "shares_at_the_fermi_level_percent": {"Ni 3d": 8, "Sn 5p": 7, "Sn 5s": 1, "the rest": 84}, "states_at_the_fermi_level_per_eV_per_atom_of_its_element": {"Ni 3d": 0.48, "Sn 5s": 0.069, "Sn 5p": 0.37}}, "structure": {"cell": {"a": 10, "b": 6.315, "c": 10.775}, "sites": [["Mg", "2a", 0, 0, 0], ["Mg", "2a", 0, 0, 0.4986], ["Mg", "4c", 0.2463, 0, 0.6696], ["Mg", "4c", 0.2582, 0, 0.1653], ["Mg", "4d", 0, 0.2476, 0.2525], ["Mg", "4e", 0.5, 0.2516, 0.7408], ["Mg", "8f", 0.2668, 0.2389, 0.9215], ["Ni", "2b", 0.5, 0, 0.013], ["Sn", "2b", 0.5, 0, 0.5014]], "relaxed_in": "r²SCAN", "starting_structure": "a calculated one from the Alexandria database"}, "ground_state": {"method": "r²SCAN", "program": "our DFT code", "energy_above_hull_meV_per_atom": 83, "magnetic_order": "none"}, "notes_on_the_results": {"notes": ["Within 1.5 eV of the Fermi level the density of states, per eV and atom and averaged over about 0.1 eV, is highest (1.01) at the lower end of that range. Within 1.5 eV of the Fermi level it is lowest (0.35) at −0.40 eV.", "The rest of the states lies in shells that aren't named, such as most elements' outer s, or in no orbital, as between the atoms. At the Fermi level it is so large that the named shells are a poor description. Most metals' empty p shells aren't projected on, so their neighbours' counts and shares take in part of that weight.", "The remaining notes are on the crystal's structure and ground state.", "Another structure of this formula, one from the Materials Project in space group P-6m2, lies 6 meV per atom below the crystal."]}, "run_times": {"this_property": ["Our DFT code, r²SCAN single point with density of states (16 atoms, 196 k-points, 1,008-point k-mesh for the density of states): 1.8 min on 16 vCPUs (Intel Xeon)."]}}